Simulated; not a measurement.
{"formula": "In2NpBr6", "space_group": "P2_1/c", "property": "relaxed structure and formation energy", "method": {"name": "r²SCAN+rVV10", "program": "dft", "known_error": "On compounds of Pa to Cm in our tests, with or without rVV10, it missed over 50 measured formation enthalpies by 0.07 to 0.08 eV per atom and 147 volumes by 2.2% on average."}, "notes": ["A learned potential took the relaxation's first steps, and DFT finished it. No distortion of lower symmetry was looked for, except any that an order of spins or orbitals brings, so the crystal may be unstable against one.", "The values with spin–orbit coupling rest on a further run, with no atom moved and the spins started along c. All the others leave it out. With Pa to Cm we haven't tested the coupling's effect on the formation energy against measurement, and it can differ much between functionals and between programs.", "The hull is built from a list of measured and predicted phases of these elements, in the same method. Most of those were relaxed by a learned potential and then loosely by DFT, which in a few left the potential's cell as it was.", "In our tests the cohesive energies of Th to Cm missed by up to 1 eV per atom.", "A label such as Br1 counts that element's sites, in the structure's order.", "The formation energy is relative to fcc In, α-Np and solid Br₂.", "A partly filled 5f shell has several states in r²SCAN, and a calculation can end in one that is up to 0.1 eV per atom above the lowest, with another gap and another ranking of the magnetic orders.", "The moments on neptunium are the spins alone, without the orbital moment, which opposes the spin and is usually as large or larger. The real moments on neptunium, and their order, may be quite different, or they may vanish.", "Neptunium has no stable isotope, so this crystal is radioactive.", "r²SCAN+rVV10 can choose the wrong magnetic order, or give one to a crystal that really has none."], "caution": "Some of these results are doubtful; see the notes after them.", "values": {"formation_energy_eV_per_atom": -1.26, "energy_above_hull_meV_per_atom": 82, "cohesive_energy_eV_per_atom": 3.38, "band_gap_eV": 1.12, "gap_is_direct": false, "least_direct_gap_eV": 1.17, "density_g_per_cm3": 5.14, "volume_Å3_per_atom": 33.97, "magnetic_order": "ferromagnetic", "kind_of_order_is_decided_in_this_method": false, "net_moment_μB_per_formula_unit": 3.0, "formation_energy_with_spin_orbit_eV_per_atom": -1.252, "band_gap_with_spin_orbit_eV": 1.12, "dimensions_of_bonding": 3, "is_polar": false, "nearest_neighbours_Å": {"Np–Br": 2.76, "In–Br": 3.27}, "neighbours": {"In": "8 Br at 3.27 to 3.71 Å [1 more Br at 4.30 Å]", "Np": "6 Br (4 at 2.76 and 2 at 2.77 Å) [NpBr₆ octahedron]", "Br1": "1 Np at 2.76 Å and 2 In at 3.27 and 3.28 Å", "Br2": "1 Np at 2.76 Å and 3 In (1 at 3.42, 1 at 3.44 and 1 at 3.71 Å)", "Br3": "1 Np at 2.77 Å and 3 In (1 at 3.27, 1 at 3.43 and 1 at 3.56 Å)"}, "lowest_mixture_of_other_formulas": [{"formula": "In2NpBr5", "space_group": "Pnma", "share_of_atoms": 0.667, "formation_energy_eV_per_atom": -1.352, "structure_is_from": "Alexandria"}, {"formula": "InBr3", "space_group": "C2/m", "share_of_atoms": 0.222, "formation_energy_eV_per_atom": -1.007, "structure_is_from": "the Materials Project"}, {"formula": "NpBr3", "space_group": "P6_3/m", "share_of_atoms": 0.111, "formation_energy_eV_per_atom": -1.952, "structure_is_from": "the Materials Project"}], "energy_above_that_mixture_meV_per_atom": 82}, "structure": {"cell": {"a": 7.398, "b": 7.855, "c": 12.716, "beta": 124.17}, "sites": [["In", "4e", 0.2815, 0.0842, 0.7598], ["Np", "2a", 0, 0, 0], ["Br", "4e", 0.1619, 0.0133, 0.2553], ["Br", "4e", 0.2325, 0.7041, 0.044], ["Br", "4e", 0.3503, 0.1904, 0.0417]], "relaxed_in": "r²SCAN+rVV10", "before_relaxation": {"source": "a calculated one from the Open Quantum Materials Database", "space_group": "P2_1/c", "cell": {"a": 7.663, "b": 8.341, "c": 12.778, "beta": 121.48}, "sites": [["In", "4e", 0.3102, 0.095, 0.7743], ["Np", "2a", 0, 0, 0], ["Br", "4e", 0.1088, 0.0439, 0.2421], ["Br", "4e", 0.2355, 0.7238, 0.0669], ["Br", "4e", 0.3423, 0.1762, 0.0436]]}}, "notes_on_the_results": {"notes": ["The crystal's relaxation moved far from the starting structure.", "Through its 8 Br, In shares a face with 1 Np, edges with 4 In and 2 Np, and corners with 6 In and 1 Np. Through its 6 Br, Np shares faces with 2 In, edges with 4 In, and corners with 2 In.", "Another structure of this formula, one built by analogy with a form of In₂ThBr₆, in space group C2/c, lies 21 meV per atom above the crystal.", "The magnetic order is undecided, since the lowest states are too close to rank with confidence. The spins lie 7.4 Å or more apart and hardly couple, so they would be paramagnetic at all but the lowest temperatures.", "The gap depends on the order: in r²SCAN+rVV10 and on the same k-points, another state, with opposed spins and no net moment, has a gap that is 0.07 eV wider.", "The band gap is indirect, from a point near k = (0, 0.42, 0) to the zone-boundary point k = (0.5, 0, 0). Both edges of the gap belong to the majority spin. The least direct gap within one spin lies at a point near k = (0, 0.41, 0). r²SCAN puts the filled 5f levels of neptunium too high and the empty ones too low, so the real gap may be much wider than r²SCAN's, as it was by 1.5 to 2 eV in our tests of three dioxides. Here k is in the reciprocal axes of the conventional cell."]}, "run_times": {"relaxation_and_ground_state": ["The learned potential PET-OMat, first guess at the structure, which DFT may not use (18 atoms): 10 s on 4 vCPUs (AMD EPYC).", "r²SCAN+rVV10 single point, 10 runs (spin-polarised): from 13 s (18 atoms, 18 k-points, light settings) to 77 s (36 atoms, 12 k-points, light settings) on 16 vCPUs, summing to 7.0 min.", "r²SCAN+rVV10 single point (18 atoms, 18 k-points, light settings): 2.4 min on 4 vCPUs (Intel Xeon).", "r²SCAN+rVV10 relaxation, 6 runs (spin-polarised): from 41 s (18 atoms, 18 k-points, 2 steps) to 12 min (18 atoms, 18 k-points, 16 steps) on 16 vCPUs, summing to 30 min.", "r²SCAN+rVV10 single point with band energies, 4 runs (18 atoms, spin-polarised): from 76 s (80 k-points, bands at 19 k-points) to 2.8 min (80 k-points, bands at 53 k-points) on 16 vCPUs (Intel Xeon), summing to 6.8 min.", "r²SCAN+rVV10+SOC single point with band energies (18 atoms, 12 k-points, bands at 17 k-points): 3.4 min on 16 vCPUs (Intel Xeon).", "Together these used 13 vCPU-hours."]}}